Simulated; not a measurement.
{"formula": "CaBi2HfO6", "space_group": "R3", "property": "point defect", "of": {"defect": "Li on Ca's site"}, "method": {"name": "DD-RSH-CAM supercell at one k-point, with the atoms held where r²SCAN left them after a search in PBEsol, and corrected for its size", "program": "VASP 6.6.1, with our DFT code for the band gap and the permittivities, and pydefect 0.10.1 for the correction", "known_error": "Four deep acceptors' levels were 0.4 to 1.2 eV deeper than measured."}, "notes": ["Charges from +3 to −1 were calculated, in a supercell of 60 atoms whose images lie 10.3 Å apart. There, at one mean-value k-point, away from Γ, VASP relaxed 15 defect structures with PBEsol, and then, with r²SCAN, the best at each charge that the defect held. A relaxation stops, often at its first step in the second functional, once it is predicted to gain under 4 meV more in the first or 8 meV in the second, and that gain is counted. One that runs out of steps may have up to 50 meV left. The size correction (after Kumagai and Oba) uses a static permittivity of 24 to 36 by axis.", "This Li has no valence electron left to give once the defect's charge is −1, so at +3 the further holes are on the host's atoms. Only the nearest neighbours are listed, so longer bonds may be left out.", "The remaining notes are on the crystal's structure and ground state.", "With spin–orbit coupling a gap in r²SCAN is usually too narrow, so it needn't be nearer the real one than the gap without."], "caution": "Some of these results are doubtful; see the notes after them.", "values": {"host_band_gap_eV": 4.96, "stable_charges": null, "transition_levels": [{"charges": "+3/-1", "above_valence_band_eV": null, "below_conduction_band_eV": null}]}, "structure": {"cell": {"a": 5.913, "c": 14.847}, "sites": [["Ca", "3a", 0, 0, 0], ["Bi", "3a", 0, 0, 0.2172], ["Bi", "3a", 0, 0, 0.7148], ["Hf", "3a", 0, 0, 0.5053], ["O", "9b", 0.0123, 0.4195, 0.78], ["O", "9b", 0.0284, 0.7519, 0.6079]], "relaxed_in": "r²SCAN", "starting_structure": "a calculated one from the Alexandria database"}, "ground_state": {"method": "r²SCAN", "program": "our DFT code", "energy_above_hull_meV_per_atom": 54, "magnetic_order": "none"}, "notes_on_the_results": {"notes": ["VASP then ran DD-RSH-CAM on four of the defect's structures and on the perfect cell, with the atoms held. Those are the states that were stable in r²SCAN or might become so, and the hybrid hasn't tested any other charge. The valence-band top is the perfect cell's highest level, moved by r²SCAN's step from its k-point to the true top, and the gap of 5.0 eV is DD-RSH-CAM's by our DFT code. These values leave out spin–orbit coupling, which narrows the ground state's gap by 0.59 eV. DD-RSH-CAM's share of exact exchange falls from 100% at short range to 20% at long range, which is the inverse of the crystal's electronic permittivity, and is half way between at 0.4 Å. Where a band edge is made of d levels whose shell isn't full, DD-RSH-CAM's gap can be far too wide: by 1 to 3 eV in the monoxides from MnO to NiO (Liu et al., 2020, J. Phys.: Condens. Matter 32, 015502). In our tests it is 0.7 eV too wide in TiO₂, whose shell is empty, and in LiCoO₂, whose cobalt has no moment, it is 6.5 eV where HSE06 gives 4.2.", "As the Fermi level rises through the gap, the defect's charge seems to go from +3 to −1. (+3/−1) isn't settled: at a charge of 0, the search for a trapped hole found only one that has at most a quarter of its orbital on any one atom, and whose depth this method can't give. Such a carrier can still be a small polaron that one atom shares with its neighbours. By r²SCAN or r²SCAN+rVV10, with the self-interaction taken out, most that we examined had over two thirds of their orbital on seven atoms. Whatever that state's energy, the charges +1 and −1 cross 1.35 eV above the valence-band top and 3.61 eV below the conduction-band bottom, so the acceptor level is at least that deep. The charge of +3 may not be stable at all, since the state at a charge of 0 may lie lower.", "Counting from the valence-band top, the study from r²SCAN's energies, in HSE06's gap of 4.3 eV, has (+3/+1) at 0.97 eV; (+1/−1) unsettled at 1.03 eV. That puts (+3/+1) 3.32 eV below HSE06's conduction-band bottom.", "At a charge of −1, it has 3 O at 2.04 to 2.07 Å, where Ca had 6 O at 2.27 to 2.41 Å (of which 3 O are now 2.68 Å away), and lies 0.4 Å off the site. At a charge of +3, it has 3 O at 2.01 to 2.14 Å, where Ca had 6 O at 2.27 to 2.41 Å (of which 3 O are now 2.64 to 2.77 Å away), and lies 0.4 Å off the site.", "At a charge of +2, DD-RSH-CAM leaves a force of 0.7 eV/Å, net of any in the perfect cell, on an atom of a localised state that misses being stable by 0.26 eV, so that state might gain up to some tenths of an eV by relaxing.", "These further numbers aren't settled. By DD-RSH-CAM's own states, at +3, +2, +1 and −1, (+3/−1) lies 1.36 eV above the valence-band top.", "The remaining notes are on the crystal's structure and ground state.", "Without spin–orbit coupling, a wide gap in r²SCAN of an oxide of Bi is typically within about 10% of the measured edge of absorption."]}, "run_times": {"this_property": ["Our DFT code, r²SCAN DFPT permittivity and Born charges with their ground state (10 atoms, 4×4×4 k-mesh, further k-points of its own for the field's response): 11 s on 16 vCPUs (AMD EPYC).", "Our DFT code, RPA@r²SCAN dielectric matrix at one q-point with its ground state (10 atoms, 4 k-points, 1,345 empty bands, 150 eV screening cutoff): 13 s on 16 vCPUs (AMD EPYC).", "Our DFT code, DD-RSH-CAM single point (10 atoms, 50 k-points): 33 s on 16 vCPUs (AMD EPYC).", "Our DFT code, DD-RSH-CAM's screened stand-in single point with band energies (10 atoms, 50 k-points, bands at 2 k-points): 48 s on 16 vCPUs (AMD EPYC).", "Our DFT code, r²SCAN single point (10 atoms, 4×4×4 k-mesh): 7 s on 4 vCPUs (AMD EPYC).", "Our DFT code, HSE06 single point with band energies (10 atoms, 50 k-points, bands at 2 k-points): 36 s on 16 vCPUs (AMD EPYC).", "Our DFT code, r²SCAN single point with band energies (10 atoms, 5×5×5 k-mesh, bands at 4 k-points): 10 s on 4 vCPUs (AMD EPYC).", "Our DFT code, r²SCAN DFPT Γ-point phonons, permittivity and Born charges with their ground state (10 atoms, 4×4×4 k-mesh, further k-points of its own for the field's response): 26 s on 16 vCPUs (AMD EPYC).", "pydefect, finite-size charge corrections, 27 runs: 2 to 4 s each on 4 vCPUs (AMD EPYC), summing to 73 s.", "Its runs, timed or not, include those on the perfect crystal, and the semilocal search for the defect's structures."]}}